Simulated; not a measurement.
{"formula": "CaTe", "space_group": "Fm-3m", "property": "relaxed structure and ground state", "method": {"name": "OFR2", "program": "VASP 6.6.1", "in_general": "The crystal is relaxed with density functional theory in VASP, a plane-wave PAW code, using OFR2, a meta-GGA functional that takes the density's Laplacian in place of the orbitals' kinetic energy, with spin. DFT starts from a learned potential's guess (PET-MAD or PET-OMat) where that lies near the starting structure, and from the starting structure too where the guess goes far. A few collinear magnetic orders are tried wherever a moment survives, and the relaxation keeps the starting symmetry unless such an order lowers it. All this is at 0 K, for perfectly ordered crystals, without zero-point energy, spin–orbit coupling, a Hubbard U or long-range dispersion forces. VASP gives the energies, forces and stresses, and our own optimiser moves the atoms and the cell, with the stress corrected for the finite cutoff. In our tests 14 of 17 magnets with up to four atoms gave a result, for 4 to 38 core-hours each, and most larger ones hadn't after three hours on 16 CPUs. Its stress missed its energy's slope by enough to move the volumes of elemental H, Mn and Fe by 4 to 5%, and its forces on Zr were noisy by up to 0.08 eV/Å. Two elements that it doesn't take here converged in it to energies that seem too low by over 0.1 eV per atom, and a compound could do the same.", "caveats": ["Spin–orbit coupling, which is left out, may narrow this gap. In our tests on 257 tellurides, pooled over methods from PBE and r²SCAN to hybrids and G₀W₀, it took 0.2 eV off the gap in the median, and up to 0.6.", "In our tests this functional took one or more elements, which it isn't run on, to energies that seem too low by over 0.1 eV per atom. A compound could do the same."]}, "values": {"volume_Å3_per_atom": 31.36, "density_g_per_cm3": 4.44, "formation_energy_eV_per_atom": -1.774, "band_gap_eV": 1.73, "least_direct_gap_eV": 2.83, "magnetic_order": "none"}, "structure": {"cell": {"a": 6.307}, "sites": [["Ca", "4a", 0, 0, 0], ["Te", "4b", 0.5, 0.5, 0.5]], "relaxed_in": "OFR2", "starting_structure": "a measured one from the Crystallography Open Database", "before_relaxation": {"space_group": "Fm-3m", "cell": {"a": 6.345}, "sites": [["Ca", "4a", 0, 0, 0], ["Te", "4b", 0.5, 0.5, 0.5]]}}, "measured": ["Measured at an unlisted temperature: a = 6.345 Å (Wyckoff, Crystal Structures, volume 1, 1963; COD 9008608). The relaxed volume is 1.8% smaller."], "notes_on_the_results": {"notes": ["Relaxed CaTe: space group Fm-3m, 2 atoms in the primitive cell, 31.36 Å³ per atom, 4.44 g/cm³", "Neighbours: Ca has 6 Te at 3.15 Å [CaTe₆ octahedron]. Te has 6 Ca at 3.15 Å.", "Formation energy: −1.774 eV per atom, from fcc Ca (space group Fm-3m) and trigonal Te (space group P3_121).", "Magnetism: no moments survive from a start with parallel spins.", "Band gap (OFR2): 1.73 eV, indirect, from Γ to X. The least direct gap is 2.83 eV, at X. Spin–orbit coupling, which is left out, may narrow this gap. In our tests on 257 tellurides, pooled over methods from PBE and r²SCAN to hybrids and G₀W₀, it took 0.2 eV off the gap in the median, and up to 0.6."]}, "run_times": {"this_calculation": ["VASP, OFR2 single point, 2 runs (2 atoms): 25 s (4×4×4 k-mesh, spin-polarised, light settings) and 39 s (7×7×7 k-mesh) on 4 vCPUs.", "The learned potential PET-OMat, finite-difference Hessian to precondition DFT's relaxation (2 atoms): 10 s on 4 vCPUs (Intel Xeon).", "VASP, OFR2 relaxation (2 atoms, 4×4×4 k-mesh, 3 steps): 44 s on 4 vCPUs (Intel Xeon).", "VASP, OFR2 single point with band energies (2 atoms, 5×5×5 k-mesh, bands at 91 k-points): 58 s on 4 vCPUs (Intel Xeon).", "Together these used 12 vCPU-minutes."]}}